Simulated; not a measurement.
{"formula": "TlCu2O2", "space_group": "Imma", "property": "effective masses", "method": {"name": "r²SCAN without spin–orbit coupling or phonons, as the bare bands' conductivity masses, averaged over each edge's carriers at 300 K", "program": "The DFT code and BoltzTraP2 26.3.1", "known_error": "We have no test on magnets, whose masses depend strongly on the functional."}, "notes": ["A carrier's mass is the harmonic mean over directions.", "The distance to the next band is the least at one k-point, among the states within 0.1 eV of the edge.", "The masses are averaged over magnetic domains.", "Spin–orbit coupling on its heavy atoms can change the masses markedly.", "The moments are held in their order, which a real crystal may have lost at 300 K. Another order, even of nearly the same energy, can halve or double a heavy mass.", "The remaining notes are on the crystal's structure and ground state.", "r²SCAN can choose the wrong magnetic order, or give one to a crystal that really has none."], "caution": "Some of these results are doubtful; see the notes after them.", "structure": {"cell": {"a": 5.498, "b": 6.1, "c": 8.956}, "sites": [["Tl", "4e", 0, 0.25, 0.6059], ["Cu", "4a", 0, 0, 0], ["Cu", "4c", 0.25, 0.25, 0.25], ["O", "8h", 0, 0.0349, 0.2018]], "relaxed_in": "r²SCAN", "starting_structure": "a measured one from the Crystallography Open Database"}, "values": {"electron_mass_mₑ": 2.0, "electron_masses_by_direction_mₑ": {"along b": 1.5, "along a": 1.6, "along c": 4.2}, "electron_density_of_states_mass_mₑ": 2.8, "effective_density_of_conduction_states_at_300_K_per_cm3": 1.2e+20, "distance_to_the_next_conduction_band_of_its_spin_eV": 0.13, "hole_mass_mₑ": 2.9, "hole_masses_by_direction_mₑ": {"along a": 2.1, "along b": 2.8, "along c": 4.8}, "hole_density_of_states_mass_mₑ": 4.3, "effective_density_of_valence_states_at_300_K_per_cm3": 2.2e+20, "distance_to_the_next_valence_band_of_its_spin_eV": 0.01}, "ground_state": {"method": "r²SCAN", "program": "dft", "energy_above_hull_meV_per_atom": 0, "magnetic_order": "antiferromagnetic"}, "notes_on_the_results": {"notes": ["The gap of these bands, 0.90 eV, is well under HSE06's, 2.10, but HSE06 can overstate the gaps of such compounds, so either may be the nearer.", "The magnetic cell is twice as large as the crystal's primitive cell. That folds the bands, so the next band can be the same one, brought from another wavevector.", "The remaining notes are on the crystal's structure and ground state.", "A non-collinear magnetic order, of which none was calculated, is likely to be lower.", "Without a U, the gap in r²SCAN of a compound with moments on an open d shell can be several times too narrow."]}, "run_times": {"this_property": ["r²SCAN single point with band energies, 6 runs (20 atoms, 192 k-points, spin-polarised): from 27 s (bands at 1 k-point) to 2.0 min (bands at 320 k-points) on 16 vCPUs (AMD EPYC), summing to 9.0 min.", "BoltzTraP2, band interpolation and Boltzmann transport (20 atoms, 12 bands, 546 irreducible k-points): 6 s on 4 vCPUs (Intel Xeon).", "Together these used 2.4 vCPU-hours."]}}